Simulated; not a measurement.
{"step": "CH3CHNCH3* → CH3CNCH3* + H*", "face": "CoSi₂(110)", "about": "Part of a network of reactions for the thermal atomic layer deposition of CoSi2 on itself. The slab was cut from the crystal at rev-vdW-DF2's lattice (a = 5.349 Å), and is 7.6 Å thick, with its lowest 60% of atoms held and Co and Si outermost. In rev-vdW-DF2 its surface energy is 16% above that of the lowest face that was tried, (111), at chemical potentials midway between those of the film's equilibria with its two neighbouring solids. In rev-vdW-DF2's tests of this slab with Cl, CO and an adatom, a finer k-mesh than the energies' moved an energy of adsorption by up to 0.03 eV (1.8%), a wider cell (where the site was the same) by 0.02 eV (1.3%), and more held layers by 0.03 eV (1.8%), where the percentages are of those energies' mean size.", "method": "Plane-wave PAW DFT in our DFT code. rev-vdW-DF2 made the structures and vibrations, from starts that learned potentials proposed, and r²SCAN+rVV10, optB88-vdW and RPBE are single points on those structures. optB88-vdW is close kin to rev-vdW-DF2, so their agreement shows little, and RPBE has no dispersion, so it binds large fragments too weakly. A star marks what is adsorbed. Each fragment is alone in its cell on a clean face, where a film that grows is crowded and rough. Energies are electronic, with no zero-point energy unless they say so. The slab is Co30Si60, with its lowest 54 atoms held, in a cell of 1.21 nm² by 25 Å, with a dipole correction. Its k-mesh is 2×2 shifted for structures and 3×3 shifted for energies, which are extrapolated from a Gaussian smearing of 0.2 eV. Each energy had a search for lower electronic states. rev-vdW-DF2's also tested for a magnet, and the other methods have spin only where it found one. Wavenumbers are with the slab held still, so by the reduced mass the stretch of a bond to one of its atoms is too low, by up to about half where that atom is much the lighter. Reactants and products are each at their lowest found, and apart, from runs that aren't among those timed here. Free molecules and solids were relaxed in rev-vdW-DF2 too, in cells and meshes of their own, and each method has one cutoff for them and the slab. Atoms count as bonded within 1.22 times the sum of their covalent radii plus 0.1 Å, and hollows of different stacking aren't told apart.", "search": "The learned potential PET-MAD began 18 scans and 40 guesses with the bonds half made, and refined the lowest, which it also tried at 24 other places. Another learned potential climbed from 32 copies of the lowest tops. DFT tried 3 of the lowest paths, and a lower one may exist. Moves between sites and conformers are taken to be faster than the step. One calculator jumped between all these structures, which is the likely cause of any warning on its trajectory's energy.", "known_errors": ["Against 15 barriers of small molecules on Ru, Rh, Ir and NiAl, derived from measurements (three are those of functionals that match molecular beams, one of them RPBE), the mean absolute error was 0.41 eV (46% of the mean size) in rev-vdW-DF2, 0.50 (55%) in r²SCAN+rVV10, 0.35 (39%) in optB88-vdW and 0.16 (18%) in RPBE. On average rev-vdW-DF2 put the 7 from the gas 0.56 eV (77%) too low, the 5 splittings on the surface 0.29 eV (31%) too low and the 3 recombinations 0.28 eV (22%) too high. In rev-vdW-DF2, 29 differences between them of over 0.2 eV (0.87 on average) were 58% off, and 86% had the right sign. So rev-vdW-DF2 missed our pass mark (0.2 eV and 25%, with differences under 50% off and 85% right in sign). RPBE met it. Trends between faces are barely tested. No measured case had a halogen, a precursor or a large ligand, or was on Mo or a silicide.", "A random 162 steps were searched again on PET-MAD alone, about three times as hard and from another seed. In rev-vdW-DF2 its top was over 0.1 eV lower (about 14% of a typical barrier) in 24, and that much higher in 11. Only 10 of the lower ones were converged saddles that lead to the products, and those were at most 0.5 eV lower.", "As a test of the program alone, VASP made r²SCAN+rVV10 single points on the same structures for 1099 steps of smaller fragments without spin. Its barriers differed from our DFT code's by a mean 0.004 eV (0.6% of their mean size), and by at most 0.03."], "outcome": "The top is a saddle that was converged on DFT's forces, with a negative curvature along its mode. DFT relaxations from its two sides gave the structures before and after it. Those could stop at 0.05 eV/Å, so either may be a shelf and no true minimum.", "top_above_the_reactants_eV": {"rev-vdW-DF2": 0.36, "r²SCAN+rVV10": 0.37, "optB88-vdW": 0.38, "RPBE": 0.34, "range": "0.04 eV, 11% of their mean size (0.02 eV without RPBE)"}, "top_above_the_free_molecule_eV": {"rev-vdW-DF2": -1.3, "r²SCAN+rVV10": -1.5, "optB88-vdW": -1.36, "RPBE": -0.27, "range": "1.23 eV, 111% of their mean size (0.20 eV without RPBE)", "signs": "agree"}, "reaction_energy_eV": {"rev-vdW-DF2": -0.12, "r²SCAN+rVV10": -0.23, "optB88-vdW": -0.08, "RPBE": -0.12, "range": "0.15 eV, 109% of their mean size (0.15 eV without RPBE)", "signs": "agree"}, "rates": {"about": "By transition-state theory, at kT/h over the highest in free energy of the top and the two sides, with no tunnelling, diffusion or count of equivalent paths. Where two fragments meet, a constant is per site, and is to be multiplied by both coverages. The adsorbate's atoms vibrate harmonically on a rigid slab, with imaginary modes and those under 50 cm⁻¹ raised to that, which understates the entropy of what is loosely bound.", "°C": [200, 300, 400], "forward": {"rev-vdW-DF2_zero_point_change_to_the_top_eV": -0.16, "rev-vdW-DF2_prefactor_over_the_top_at_300_°C_per_s": "3.9e+12", "log10_rate_constant_per_s": {"rev-vdW-DF2": [10.4, 10.9, 11.2], "r²SCAN+rVV10": [10.3, 10.8, 11.1], "optB88-vdW": [10.2, 10.7, 11.0], "RPBE": [10.7, 11.1, 11.3], "range": [0.5, 0.4, 0.3], "range_without_RPBE": [0.2, 0.2, 0.2]}}, "backward": {"rev-vdW-DF2_zero_point_change_to_the_top_eV": -0.05, "rev-vdW-DF2_prefactor_over_the_top_at_300_°C_per_s": "3.2e+12", "log10_rate_constant_per_s": {"rev-vdW-DF2": [8.0, 8.8, 9.4], "r²SCAN+rVV10": [6.6, 7.7, 8.4], "optB88-vdW": [8.1, 8.9, 9.5], "RPBE": [8.2, 9.0, 9.5], "range": [1.6, 1.3, 1.1], "range_without_RPBE": [1.5, 1.2, 1.1]}}, "from_the_gas": {"about": "Of an ideal gas that is trapped at every collision, and then either leaves or takes this step, on 15 sites a nm².", "collisions_per_site_and_s_at_10_Pa": [11000.0, 9700.0, 9000.0], "log10_chance_per_collision": {"rev-vdW-DF2": [0.0, 0.0, 0.0], "r²SCAN+rVV10": [0.0, 0.0, 0.0], "optB88-vdW": [0.0, 0.0, 0.0], "RPBE": [-1.6, -2.2, -2.5], "range": [1.6, 2.2, 2.5], "range_without_RPBE": [0.0, 0.0, 0.0]}}}, "in_rev-vdW-DF2": {"apart": {"CH3CHNCH3*": "C to 1 Si; N to 1 Si", "CH3CNCH3*": "C to 1 Si; N to 1 Si", "H*": "H to 1 Co and 1 Si"}, "along_the_path": {"before": {"eV_against_the_top_on_the_structures_mesh": -0.42, "parting_C5–H6_Å": 1.12, "bonded": "C to 1 Si; N to 1 Si"}, "top": {"eV_against_the_top_on_the_structures_mesh": 0.0, "parting_C5–H6_Å": 1.5, "bonded": "C to 1 Si; H to 1 Co; N to 1 Si"}, "after": {"eV_against_the_top_on_the_structures_mesh": -0.5, "parting_C5–H6_Å": 2.84, "bonded": "C to 1 Si; H to 1 Co and 1 Si; N to 1 Si"}}, "at_the_top": {"bonds_to_the_slab_Å": {"C5–Si(s)": [1.89], "H6–Co(s)": [1.7], "N7–Si(s)": [1.81]}, "own_bonds_Å": {"C1–C5": 1.51, "C5–N7": 1.37, "N7–C8": 1.47}, "bader_charge_e": -1.19, "bader_charges_e": {"C1": 0.03, "C5": -0.16, "N7": -1.4, "C8": 0.32}, "work_function_eV": {"clean": 5.09, "with_it": 4.38}, "d_band_centre_of_the_bonded_atoms_when_clean_eV": -1.17, "largest_move_of_a_slab_atom_Å": 0.36, "wavenumbers_cm-1": "671i 79 113 168 175 234 256 303 320 374 517 680 805 900 968 1037 1078 1099 1129 1187 1329 1348 1399 1417 1425 1433 1449 2922 2932 2988 2997 3015 3025", "structure_Å": "C1 0.00 0.00 2.91; H2 0.45 -0.66 3.66; H3 0.00 1.03 3.30; H4 -1.04 -0.31 2.75; C5 0.75 -0.02 1.60; H6 0.55 -1.45 1.19; N7 2.08 0.30 1.59; C8 2.91 0.08 2.78; H9 2.94 -0.99 3.04; H10 2.52 0.65 3.64; H11 3.93 0.41 2.57; Si(s) -0.09 0.20 -0.07; Co(s) -0.40 -2.22 0.01; Si(s) 2.80 0.80 0.00"}}, "notes": ["No barrier was sought between the gas and its adsorbed state."], "run_times": ["a search for a fragment's poses with the learned potential PET-MAD (101 atoms): 1,021 s on 16 vCPUs (Intel Xeon).", "a search for a step's saddles with the learned potential PET-MAD (101 atoms): 1,129 s on 16 vCPUs (AMD EPYC).", "rev-vdW-DF2 search for a saddle and its ends in our DFT code, with the learned potential PET-MAD choosing the steps, 2 runs (101 atoms): 523 to 731 s each on 16 vCPUs (AMD EPYC).", "rev-vdW-DF2 relaxation of a slab in our DFT code (90 atoms): 25 s on 16 vCPUs (AMD EPYC).", "rev-vdW-DF2 single point on a slab in our DFT code, with a search for lower electronic states, 3 runs (90 to 101 atoms): 59 to 510 s each on 16 vCPUs (AMD EPYC, Intel Xeon).", "r²SCAN+rVV10 single point on a slab in our DFT code, with a search for lower electronic states, 2 runs (90 to 101 atoms): 132 to 201 s each on 16 vCPUs (AMD EPYC, Intel Xeon).", "optB88-vdW single point on a slab in our DFT code, with a search for lower electronic states, 2 runs (90 to 101 atoms): 76 to 154 s each on 16 vCPUs (Intel Xeon).", "RPBE single point on a slab in our DFT code, with a search for lower electronic states, 2 runs (90 to 101 atoms): 38 to 55 s each on 16 vCPUs (AMD EPYC).", "searches for saddles and their ends with a learned potential, and not DFT (101 atoms): 13 s on one shared H100.", "rev-vdW-DF2 force constants of an adsorbate by finite differences in our DFT code, 2 runs (101 atoms): 539 to 1,043 s each on 16 vCPUs (Intel Xeon)."]}